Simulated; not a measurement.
{"formula": "MoNi4Pd3", "space_group": "I4/mmm", "property": "electric field gradients and quadrupole couplings", "method": {"name": "r²SCAN", "program": "our DFT code", "known_error": "In our tests on 74 crystals, 83 quadrupole couplings of various elements lay typically 10% from the measured ones, and within 25% four times in five, though small ones can be far off."}, "notes": ["The gradients are for atoms at rest. Vzz is the tensor's principal value of largest size. A coupling is the size of eQVzz/h, for the isotope's tabulated quadrupole moment Q (Stone, IAEA, INDC(NDS)-0833, 2021). A site's number counts its element's sites in the structure's order.", "The gradient at Ni is less sure than the known error says. In our repeats of gradients over 0.3 × 10²¹ V/m² that passed our other checks, our DFT code's and VASP's sizes differed by over a quarter at 17 of 48 sites of Ni and 12 of 44 of Ir, against 4% of all others."], "caution": "Some of these results are doubtful; see the notes after them.", "values": {"sites": {"Mo": {"Vzz_1e21_V_per_m2": 0.97, "asymmetry": 0.0, "Vzz_axis": "along c", "isotope": "95Mo", "quadrupole_coupling_size_MHz": 0.514, "highest_NQR_line_MHz": 0.154}, "Ni": {"Vzz_1e21_V_per_m2": -2.6, "asymmetry": 0.92, "isotope": "61Ni", "quadrupole_coupling_size_MHz": 10.2, "highest_NQR_line_MHz": 5.76}, "Pd1": {"Vzz_1e21_V_per_m2": -5.18, "asymmetry": 0.0, "isotope": "105Pd", "quadrupole_coupling_size_MHz": 82.6, "highest_NQR_line_MHz": 24.8}, "Pd2": {"Vzz_1e21_V_per_m2": 0.62, "asymmetry": 0.0, "isotope": "105Pd", "quadrupole_coupling_size_MHz": 9.93, "highest_NQR_line_MHz": 2.98}}}, "structure": {"cell": {"a": 3.807, "c": 14.049}, "sites": [["Mo", "2a", 0, 0, 0], ["Ni", "8g", 0, 0.5, 0.1206], ["Pd", "2b", 0, 0, 0.5], ["Pd", "4e", 0, 0, 0.2516]], "relaxed_in": "r²SCAN", "starting_structure": "a calculated one from the Alexandria database"}, "ground_state": {"method": "r²SCAN", "program": "our DFT code", "energy_above_hull_meV_per_atom": 97, "magnetic_order": "none"}, "notes_on_the_results": {"notes": ["By Löwdin's projections, Mo's d orbitals hold 5.30 electrons, and dxy + dx²−y² − (dxz + dyz)/2 − dz² is −0.07, with z along the axis of Vzz. These counts move charge from anions to cations, so they compare only between sites with like neighbours, and to about 0.03 electron. A positive imbalance makes Vzz more positive, but uneven p orbitals, which aren't counted, often outweigh it.", "The gradient at Pd1 and Pd2 is what is left of large parts that cancel. In our repeats of gradients over 0.3 × 10²¹ V/m² that passed our other checks, our DFT code's and VASP's sizes differed by over a quarter at 3 of 36 sites of Pd and 12 of 55 of Pt.", "At Ni, Pd1 and Pd2, a coarser mesh of k-points may change the gradient by up to a quarter, or by 0.04 × 10²¹ V/m² where it is small.", "Where the asymmetry is near 1, Vzz's sign and axis say little."]}, "run_times": {"this_property": ["Our DFT code, r²SCAN single point with electric field gradients (8 atoms, 3,888 k-points): 16 s on 16 vCPUs (AMD EPYC).", "Our DFT code, r²SCAN single point with electric field gradients (8 atoms, 1,728 k-points): 32 s on 4 vCPUs (AMD EPYC).", "Our DFT code, r²SCAN single point (8 atoms, 972 k-points): 25 s on 4 vCPUs (AMD EPYC).", "Together these used 8.1 vCPU-minutes."]}}